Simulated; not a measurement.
{"formula": "C14H11Br2Cu2N5", "space_group": "P-1", "property": "band gap", "method": {"name": "HSE06, without phonons or spin–orbit coupling, but for the values that name the coupling", "program": "dft", "known_error": "In our tests on 80 compounds of Cu or Ag, HSE06 missed the measured gap by 0.35 eV on average, and was usually too narrow."}, "notes": ["Coordinates of k are in the reciprocal axes of the conventional cell.", "The remaining notes are on the crystal's structure and ground state.", "r²SCAN binds monovalent Cu in halides too weakly against divalent Cu and the metal, by 0.3 to 0.5 eV for each Cu atom in our tests against measurement. So it makes the real CuCl, CuBr and CuI unstable, and halides with less Cu too stable."], "structure": {"cell": {"a": 7.19, "b": 9.895, "c": 11.354, "alpha": 71.45, "beta": 84.33, "gamma": 72.17}, "sites": [["Cu", "2i", 0.0189, 0.2366, 0.197], ["Cu", "2i", 0.2196, 0.3918, 0.0361], ["C", "2i", 0.0995, 0.6218, 0.5953], ["C", "2i", 0.0886, 0.0386, 0.7976], ["C", "2i", 0.1592, 0.1599, 0.7439], ["C", "2i", 0.1827, 0.9508, 0.6289], ["C", "2i", 0.1893, 0.8324, 0.5749], ["C", "2i", 0.2418, 0.177, 0.626], ["C", "2i", 0.2568, 0.0701, 0.5684], ["C", "2i", 0.2686, 0.7087, 0.4201], ["C", "2i", 0.2698, 0.8287, 0.459], ["C", "2i", 0.3678, 0.6865, 0.305], ["C", "2i", 0.4024, 0.805, 0.2078], ["C", "2i", 0.4367, 0.5444, 0.2907], ["C", "2i", 0.4561, 0.4748, 0.8139], ["C", "2i", 0.5088, 0.7761, 0.1059], ["N", "2i", 0.0028, 0.5251, 0.66], ["N", "2i", 0.0949, 0.9381, 0.7408], ["N", "2i", 0.1102, 0.7263, 0.6455], ["N", "2i", 0.1816, 0.6065, 0.4872], ["N", "2i", 0.415, 0.3619, 0.9042], ["H", "2i", 0.0472, 0.5294, 0.3868], ["H", "2i", 0.0745, 0.4535, 0.2651], ["H", "2i", 0.0199, 0.0223, 0.8885], ["H", "2i", 0.1442, 0.2408, 0.7923], ["H", "2i", 0.2935, 0.2731, 0.5797], ["H", "2i", 0.3214, 0.0813, 0.4767], ["H", "2i", 0.3338, 0.9137, 0.4022], ["H", "2i", 0.3494, 0.919, 0.2107], ["H", "2i", 0.4116, 0.4486, 0.362], ["H", "2i", 0.3982, 0.5842, 0.8264], ["H", "2i", 0.461, 0.1349, 0.9711], ["Br", "2i", 0.0894, 0.6576, 0.0188], ["Br", "2i", 0.3653, 0.1977, 0.2235]], "relaxed_in": "r²SCAN+rVV10", "starting_structure": "a measured one from the Crystallography Open Database"}, "values": {"band_gap_eV": 1.55, "gap_type": "direct", "valence_top_at": "zone-boundary point k = (0, 0.5, 0.5)", "conduction_bottom_at": "zone-boundary point k = (0, 0.5, 0.5)", "least_direct_gap_eV": 1.55, "band_gap_with_spin_orbit_eV": 1.55}, "ground_state": {"method": "r²SCAN+rVV10", "program": "dft", "energy_above_hull_meV_per_atom": 202, "band_gap_eV": 0.5, "magnetic_order": "none"}, "notes_on_the_results": {"notes": ["The conduction bands are as low at the zone-boundary point k = (0, 0.5, 0), to within 0.01 eV.", "Spin–orbit coupling doesn't change the gap in r²SCAN on this structure, and so is taken not to change HSE06's.", "The remaining notes are on the crystal's structure and ground state.", "Its volume ends 5% smaller than in the measured structure from which it began. The calculation leaves out thermal and zero-point expansion."]}, "run_times": {"this_property": ["HSE06 single point with band energies (68 atoms, 12 k-points, bands at 6 k-points): 48 s on 32 vCPUs (AMD EPYC).", "r²SCAN single point, 2 runs (68 atoms): 12 s (18 k-points) and 39 s (72 k-points) on 16 vCPUs (AMD EPYC).", "r²SCAN single point with band energies, 3 runs (68 atoms, 40 k-points): from 31 s (bands at 15 k-points) to 67 s (bands at 115 k-points) on 16 vCPUs (AMD EPYC), summing to 2.2 min.", "r²SCAN+SOC single point with band energies (68 atoms, 24 k-points, with a search for the band edges over many further k-points): 46 s on 16 vCPUs (AMD EPYC).", "Together these used 87 vCPU-minutes.", "Of these, the runs added for a study of the band edges with spin–orbit coupling (methods run: r²SCAN, r²SCAN+SOC) used 62 vCPU-minutes.", "A calculation may also rest on runs that weren't added for it."]}}